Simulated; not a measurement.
{"formula": "TiO2", "space_group": "Pnma", "property": "electric field gradients and quadrupole couplings", "method": {"name": "r²SCAN", "program": "dft", "known_error": "In our tests on 74 crystals, 83 quadrupole couplings of various elements lay typically 10% from the measured ones, and within 25% four times in five, though small ones can be far off."}, "notes": ["The gradients are for atoms at rest. Vzz is the tensor's principal value of largest size. A coupling is the size of eQVzz/h, for the isotope's tabulated quadrupole moment Q (Stone, IAEA, INDC(NDS)-0833, 2021). A site's number counts its element's sites in the structure's order.", "The remaining notes are on the crystal's structure and ground state.", "A crystal with this formula and space group has been made, but this one began from another, predicted structure, and needn't have the same arrangement of atoms.", "In a wide-gap oxide of Ti, V, Nb, Ta, Mo or W, the gap in r²SCAN is typically 0 to 15% below the measured edge of absorption, by our tests."], "caution": "Some of these results are doubtful; see the notes after them.", "structure": {"cell": {"a": 5.843, "b": 3.721, "c": 9.038}, "sites": [["Ti", "4c", 0.008, 0.25, 0.1356], ["O", "4c", 0.2775, 0.25, 0.2247], ["O", "4c", 0.5355, 0.25, 0.5831]], "relaxed_in": "r²SCAN", "starting_structure": "a calculated one from the Materials Project"}, "values": {"sites": {"Ti": {"Vzz_1e21_V_per_m2": 2.09, "asymmetry": 0.1, "Vzz_axis": "towards a neighbouring O", "isotope": "49Ti", "quadrupole_coupling_size_MHz": 12.5, "highest_NQR_line_MHz": 2.67}, "O1": {"Vzz_1e21_V_per_m2": 2.2, "asymmetry": 0.12, "isotope": "17O", "quadrupole_coupling_size_MHz": 1.36, "highest_NQR_line_MHz": 0.407}, "O2": {"Vzz_1e21_V_per_m2": 1.72, "asymmetry": 0.91, "isotope": "17O", "quadrupole_coupling_size_MHz": 1.06, "highest_NQR_line_MHz": 0.285}}}, "measured": ["Measured on TiO2 (P42/mnm): field gradient asymmetry 0.19 (for Ti, at room temperature, by nuclear magnetic resonance, on a powder).", "Measured on TiO2 (I41/amd): quadrupole coupling 4.79 MHz (for Ti, for ⁴⁹Ti, at room temperature, by nuclear magnetic resonance, on a powder)."], "ground_state": {"method": "r²SCAN", "program": "dft", "energy_above_hull_meV_per_atom": 67, "magnetic_order": "none"}, "notes_on_the_results": {"notes": ["Among the atoms of Ti, Vzz lies along 2 different directions.", "Where the asymmetry is near 1, Vzz's sign and axis say little.", "The remaining notes are on the crystal's structure and ground state.", "The crystal's relaxation moved far from the starting structure.", "The crystal lies 67 meV per atom above another structure of this formula, a measured one (COD 7206075) in space group I4_1/amd."]}, "run_times": {"this_property": ["r²SCAN single point with electric field gradients (12 atoms, 210 k-points): 17 s on 4 vCPUs (Intel Xeon)."]}}